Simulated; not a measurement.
{"formula": "NbFe2", "space_group": "P6_3/mmc", "property": "orbital make-up of the electronic states", "method": {"name": "r²SCAN, with Löwdin's projections of the states", "program": "our DFT code", "known_error": "In our tests on 61 crystals, our DFT code and VASP agreed within 0.05 eV on a centre and 1 point on a share nine times in ten, but another choice of orbitals often changes a share by 10 to 60% of itself, and typically moves a centre by 0.1 eV, or by 0.3 for an early metal's d and 0.7 for a metal's p."}, "notes": ["Our DFT code projects the states on free atoms' orbitals, made orthogonal by Löwdin's method, and our own script averages over energy, so counts and shares are approximate.", "A shell's centre is the mean energy of the middle 80% of its filled states, over all its element's atoms, and its marks are the means around their 10% and 90% points. Its count includes its share of the bonds, so a formally empty shell has one too.", "Energies are from the Fermi level, and states are counted down to −12 eV, or −17 for Nb 4d. A shell may have gaps between its marks, so its centre is a mean and needn't be a level. Weight in a distant band can pull a mark far out, and the centre too.", "Densities of states are of both spins, and are converged to about 5%, except beside narrow peaks and in dips. Those at the Fermi level are averaged over about 0.1 eV, so beside a steep edge they take in its tail.", "The rest of the states lies in shells that aren't named, such as most elements' outer s, or in no orbital, as between the atoms. Most metals' empty p shells aren't projected on, so their neighbours' counts and shares take in part of that weight.", "The remaining notes are on the crystal's structure and ground state.", "r²SCAN puts the magnetic metals Cr, Fe and Co too low in energy beside many of their compounds, so one that has been made can seem unstable, most of all where that element is among its competing phases.", "r²SCAN can give a metal moments that are too large, or that the real one lacks, and can choose the wrong order."], "values": {"filled_shells": {"Nb 4d": {"electrons_per_atom": 4.4, "centre_eV": -2.3, "lower_mark_eV": -4.6, "upper_mark_eV": -0.4}, "Fe 3d": {"electrons_per_atom": 6.7, "centre_eV": -2.66, "lower_mark_eV": -4.5, "upper_mark_eV": -1.0}}, "states_at_the_fermi_level_per_eV_per_atom": 0.88, "mean_states_per_eV_per_atom_in_ranges_from_the_fermi_level": {"−1.5 to 0 eV": 1.14, "−0.3 to 0 eV": 0.91, "0 to 0.3 eV": 0.99, "0 to 1.5 eV": 0.94}, "shares_at_the_fermi_level_percent": {"Nb 4d": 49, "Fe 3d": 41, "the rest": 10}, "states_at_the_fermi_level_per_eV_per_atom_of_its_element": {"Nb 4d": 1.31, "Fe 3d": 0.55}}, "structure": {"cell": {"a": 4.889, "c": 7.955}, "sites": [["Nb", "4f", "1/3", "2/3", 0.0568], ["Fe", "2a", 0, 0, 0], ["Fe", "6h", 0.8311, 0.6622, 0.25]], "relaxed_in": "r²SCAN", "starting_structure": "a calculated one from the Materials Project"}, "ground_state": {"method": "r²SCAN", "program": "our DFT code", "energy_above_hull_meV_per_atom": 3, "magnetic_order": "ferromagnetic"}, "notes_on_the_results": {"notes": ["Within 1.5 eV of the Fermi level the density of states, per eV and atom and averaged over about 0.1 eV, is highest (1.89) at −1.40 eV. Within 1.5 eV of the Fermi level it is lowest (0.60) at +1.25 eV."]}, "run_times": {"this_property": ["Our DFT code, r²SCAN single point with density of states (12 atoms, 405 k-points, 2,304-point k-mesh for the density of states, spin-polarised): 36 s on 16 vCPUs (AMD EPYC)."]}}